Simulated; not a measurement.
{"formula": "CaGa2P2", "space_group": "P6_3/mmc", "property": "point defect", "of": {"defect": "Ga vacancy"}, "method": {"name": "r²SCAN supercell at one k-point, searched from several starting structures in PBEsol, corrected for its size, and set against HSE06's band edges", "program": "VASP 6.6.1, with our DFT code for the band edges and the permittivity, and pydefect 0.10.1 for the correction", "known_error": "This sort of defect wasn't checked systematically, but donors' levels deeper than 0.1 eV were 0.4 eV from measured ones on average, and anion vacancies' 0.6 eV; formation energies were 0.5 eV off for Schottky and Frenkel pairs, nearly all in halides, and a like calculation of neutral oxygen vacancies was 0.8 eV off."}, "notes": ["Charges from +3 to −3 were calculated, in a supercell of 70 atoms whose images lie 10.2 Å apart. There, at one mean-value k-point, away from Γ, VASP relaxed 21 defect structures with PBEsol, and then, with r²SCAN, the best at each charge that the defect held. A relaxation stops, often at its first step in the second functional, once it is predicted to gain under 4 meV more in the first or 8 meV in the second, and that gain is counted. One that runs out of steps may have up to 50 meV left. The size correction (after Kumagai and Oba) uses a static permittivity of 15.1 to 18.1 by axis.", "Two or more of the vacancy's holes can bond the anions around it in many ways, and the search began from few of those. In our tests on cations' vacancies a wider one lowered some states by over 1 eV, and changed the stable charges of 25 of 38, mostly by adding a positive one low in the gap. So at the charges that hold that many holes the energy may be too high, and a stable charge or a level may be missing or wrong. Whether a charge more positive than −2 is stable isn't known, since that turns on an energy that this method can't give."], "caution": "Some of these results are doubtful; see the notes after them.", "values": {"host_band_gap_eV": 0.76, "stable_charges": [-2, -3], "further_charges_may_be_stable": true, "transition_levels": [{"charges": "-2/-3", "above_valence_band_eV": null, "below_conduction_band_eV": null}], "formation_energy_with_fermi_level_at_valence_band_top_eV": {"-2": null, "-3": 2.33}, "formation_energy_with_fermi_level_in_mid_gap_eV": 1.19, "growth_for_these_energies": {"favours_the_defect": "most", "chemical_potentials_from_elements_at_0_K_eV": {"Ga": -0.33}, "in_equilibrium_with": ["solid GaP from the Materials Project", "solid Ca₃Ga₂P₄ from the Materials Project"]}, "opposite_growth": {"chemical_potentials_from_elements_at_0_K_eV": {"Ga": -0.04}, "in_equilibrium_with": ["solid CaGa₄ from the Materials Project", "solid GaP from the Materials Project"], "adds_to_formation_energy_eV": 0.3}}, "structure": {"cell": {"a": 3.84, "c": 16.398}, "sites": [["Ca", "2a", 0, 0, 0], ["Ga", "4f", "1/3", "2/3", 0.1754], ["P", "4f", "1/3", "2/3", 0.6155]], "relaxed_in": "r²SCAN", "starting_structure": "a calculated one from the Materials Project"}, "ground_state": {"method": "r²SCAN", "program": "our DFT code", "energy_above_hull_meV_per_atom": 0, "magnetic_order": "none"}, "notes_on_the_results": {"notes": ["Aligned by the mean electrostatic potential, HSE06's valence-band top lies 0.16 eV below r²SCAN's, and its conduction-band bottom 0.15 eV above r²SCAN's, whose gap is 0.45 eV with the supercell's settings. Unless it is said below, a deep level stays put while those edges move, so its depth changes by that edge's shift.", "The level (−2/−3) isn't settled: at a charge of −2, its hole might trap itself in so polar a crystal, and no distortion that would trap it was calculated. Whatever that state's energy, the charges −1 and −3 cross 0.09 eV above the valence-band top and 0.67 eV below the conduction-band bottom.", "At a charge of −1, its 3 nearest P (at first 2.43 Å away) move by under 0.05 Å on average, and its nearest Ga (at first 2.45 Å away) moves about 0.25 Å outwards. At a charge of −3, its 3 nearest P (at first 2.43 Å away) move about 0.05 Å outwards, and its nearest Ga (at first 2.45 Å away) moves about 0.7 Å inwards.", "These further numbers aren't settled. A state at a charge of −2 isn't counted, since a carrier might trap itself more deeply. If it is counted, then by r²SCAN's own states, at +2, +1, −1, −2 and −3, (−1/−2) lies 0.03 eV above the valence-band top, and (−2/−3) lies 0.15 eV above the valence-band top.", "These numbers aren't settled, and are only for information. With the Fermi level at the valence-band top, the formation energy came out at 4.51 eV at a charge of +2, 4.58 eV at +1, 2.15 eV at 0, 2.16 eV at −1 and 2.24 eV or less at −2. A bound isn't a run's energy, but that of the next charge with a weakly bound carrier added. Counted from the valence-band top, the runs put the level (0/−1) at 0.01 eV.", "The remaining notes are on the crystal's structure and ground state.", "In r²SCAN, a gap as narrow as this crystal's is often half the real one, or less."]}, "run_times": {"this_property": ["Our DFT code, r²SCAN single point (10 atoms, 72 k-points): 7 s on 4 vCPUs (Intel Xeon Platinum 8488C).", "Our DFT code, HSE06 single point with band energies (10 atoms, 98 k-points, bands at 1 k-point): 38 s on 16 vCPUs (Intel Xeon).", "Our DFT code, r²SCAN single point with band energies (10 atoms, 128 k-points, bands at 4 k-points): 11 s on 4 vCPUs (Intel Xeon Platinum 8259CL).", "Our DFT code, r²SCAN DFPT Γ-point phonons, permittivity and Born charges with their ground state (10 atoms, 128 k-points, 784-point k-mesh for the density and further k-points of its own for the field's response): 45 s on 16 vCPUs (AMD EPYC).", "pydefect, finite-size charge corrections, 24 runs: 2 to 4 s each on 4 vCPUs, summing to 58 s.", "Its runs, timed or not, include those on the perfect crystal, and any on an element, but not those behind its hull of competing phases."]}}